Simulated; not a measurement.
{"formula": "VRhPd", "space_group": "Cmcm", "property": "magnetic ground state among collinear orders", "method": {"name": "r²SCAN", "program": "dft", "known_error": "On metals of V to Ni other than oxides and halides in our tests, it told rightly whether a magnet has a net moment or is an antiferromagnet in 82 of 96, made strong magnets' net moments 14% too large on average, and gave moments to 13 of 22 that have no magnetic order. Its competing phases and elements may have used any of our builds. Put on one zero, their energies agreed within 0.13 meV per atom in nine of ten, but about one magnetic run in fifty ended in another state."}, "notes": ["The moments are spins alone, and a site's is that within a sphere whose radius is about 0.4 of its atom's shortest bond.", "Plain r²SCAN's moments in the antiferromagnetic metals that we tested were about right where the measured ones are large, but 1 to 2 μB too high where those are about 2 μB or less. Plain r²SCAN also gives moments, small or large, to many metals that have no magnetic order."], "caution": "Some of these results are doubtful; see the notes after them.", "values": {"magnetic_order": "antiferromagnetic", "kind_of_order_is_decided_in_this_method": true, "net_moment_μB_per_formula_unit": 0.0, "site_moments_μB": {"V": [0.82, -0.82], "Rh": [0.14, -0.14]}, "list_of_orders": [{"order": "the ground state's order (spins opposed in none of the V–V pairs at 2.79 Å, none at 3.58 Å and all at 4.80 Å)", "energy_meV_per_magnetic_atom": -8.3}, {"order": "spins opposed in none of the V–V pairs at 2.79 Å, all at 3.58 Å and all at 4.80 Å", "energy_meV_per_magnetic_atom": -7.0}, {"order": "spins opposed in none of the V–V pairs at 2.79 Å, all at 3.58 Å and none at 4.80 Å", "energy_meV_per_magnetic_atom": -1.8}, {"order": "parallel spins", "energy_meV_per_magnetic_atom": 0}, {"order": "spins opposed in all of the V–V pairs at 2.79 Å, half at 3.58 Å and half at 4.80 Å (0.6 μB on V)", "energy_meV_per_magnetic_atom": 15.4}]}, "structure": {"cell": {"a": 2.783, "b": 13.829, "c": 4.331}, "sites": [["V", "4c", 0, 0.1034, 0.25], ["Rh", "4c", 0, 0.443, 0.25], ["Pd", "4c", 0, 0.7715, 0.25]], "relaxed_in": "r²SCAN", "starting_structure": "a calculated one from the Alexandria database"}, "ground_state": {"method": "r²SCAN", "program": "dft", "energy_above_hull_meV_per_atom": 34}, "notes_on_the_results": {"notes": ["By their coarse meshes of k-points, the list's energies can be several meV off.", "Spins are parallel out to 4.54 Å, and opposed in all of the V–V pairs at 4.80 Å and in none at 5.15 Å. The spins form (010) layers 2.9 to 4.1 Å apart, two up and two down.", "This is the lowest state found from 11 collinear starts. The list's distances and energies, per V, are from rougher runs with fewer k-points, on the structure relaxed from parallel spins. With the two compared states relaxed and with the full k-points, this state lies 8.2 meV per V below parallel spins. The list leaves out further states, from +4.2 up."]}}